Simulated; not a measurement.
{"formula": "Rb2MgSnS4", "space_group": "I-4", "property": "effective masses", "method": {"name": "r²SCAN+rVV10 without spin–orbit coupling or phonons, as the bare bands' conductivity masses, averaged over each edge's carriers at 300 K", "program": "The DFT code and BoltzTraP2 26.3.1", "known_error": "In our tests against HSE06 with spin–orbit coupling, r²SCAN's mean masses were 8% off for the electrons of 12 semiconductors and 13% off for the holes of nine, which were mostly too light."}, "notes": ["A carrier's mass is the harmonic mean over directions.", "The distance to the next band is the least at one k-point, among the states within 0.1 eV of the edge.", "The remaining notes are on the crystal's structure and ground state.", "The gap in r²SCAN+rVV10 is typically 20 to 30% too narrow, by our tests."], "values": {"electron_mass_mₑ": 0.47, "electron_masses_by_direction_mₑ": {"in the ab plane": 0.45, "along c": 0.51}, "electron_density_of_states_mass_mₑ": 0.44, "effective_density_of_conduction_states_at_300_K_per_cm3": 7.4e+18, "conduction_bottom_at": "Γ", "distance_to_the_next_conduction_band_eV": 1.56, "hole_mass_mₑ": 1.6, "hole_masses_by_direction_mₑ": {"in the ab plane": 2.4, "along c": 1.0}, "hole_density_of_states_mass_mₑ": 1.5, "effective_density_of_valence_states_at_300_K_per_cm3": 4.8e+19, "valence_top_at": "Γ", "distance_to_the_next_valence_band_eV": 0.2}, "structure": {"cell": {"a": 7.365, "c": 8.517}, "sites": [["Rb", "2a", 0, 0, 0], ["Rb", "2c", 0, 0.5, 0.25], ["Mg", "2b", 0, 0, 0.5], ["Sn", "2d", 0, 0.5, 0.75], ["S", "8g", 0.1553, 0.2634, 0.6099]], "relaxed_in": "r²SCAN+rVV10", "starting_structure": "a calculated one from the Alexandria database"}, "ground_state": {"method": "r²SCAN+rVV10", "program": "dft", "energy_above_hull_meV_per_atom": 24, "magnetic_order": "none"}, "run_times": {"this_property": ["r²SCAN+rVV10 single point with band energies, 2 runs (8 atoms, 45 k-points): 13 s (bands at 24 k-points) and 15 s (bands at 36 k-points) on 4 vCPUs (Intel Xeon).", "r²SCAN+rVV10 single point with band energies, 4 runs (8 atoms, 45 k-points): from 11 s (bands at 163 k-points) to 29 s (bands at 320 k-points) on 16 vCPUs (Intel Xeon), summing to 70 s.", "BoltzTraP2, band interpolation and Boltzmann transport (8 atoms, 5 bands, 395 irreducible k-points): 9 s on 4 vCPUs (AMD EPYC).", "Together these used 21 vCPU-minutes."]}}